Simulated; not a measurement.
{"formula": "ScMgNi10", "space_group": "Pmmm", "property": "orbital make-up of the electronic states", "method": {"name": "r²SCAN, with Löwdin's projections of the states", "program": "our DFT code", "known_error": "In our tests on 61 crystals, our DFT code and VASP agreed within 0.05 eV on a centre and 1 point on a share nine times in ten, but another choice of orbitals often changes a share by 10 to 60% of itself, and typically moves a centre by 0.1 eV, or by 0.3 for an early metal's d and 0.7 for a metal's p."}, "notes": ["Our DFT code projects the states on free atoms' orbitals, made orthogonal by Löwdin's method, and our own script averages over energy, so counts and shares are approximate.", "A shell's centre is the mean energy of the middle 80% of its filled states, over all its element's atoms, and its marks are the means around their 10% and 90% points. Its count includes its share of the bonds, so a formally empty shell has one too.", "Energies are from the Fermi level, and states are counted down to −12 eV, or −17 for Sc 3d. A shell may have gaps between its marks, so its centre is a mean and needn't be a level. Weight in a distant band can pull a mark far out, and the centre too.", "Densities of states are of both spins, and are converged to about 5%, except beside narrow peaks and in dips. Those at the Fermi level are averaged over about 0.1 eV, so beside a steep edge they take in its tail.", "The rest of the states lies in shells that aren't named, such as most elements' outer s, or in no orbital, as between the atoms. Most metals' empty p shells aren't projected on, so their neighbours' counts and shares take in part of that weight.", "The d shell of Sc is wide enough to take in part of the neighbours' states, so its weight in the filled states and at the Fermi level can be too high.", "The remaining notes are on the crystal's structure and ground state.", "r²SCAN can give a metal moments that are too large, or that the real one lacks, and can choose the wrong order."], "structure": {"cell": {"a": 3.924, "b": 4.695, "c": 8.115}, "sites": [["Sc", "1a", 0, 0, 0], ["Mg", "1g", 0, 0.5, 0.5], ["Ni", "1d", 0.5, 0, 0.5], ["Ni", "1f", 0.5, 0.5, 0], ["Ni", "2q", 0, 0, 0.3341], ["Ni", "2r", 0, 0.5, 0.1679], ["Ni", "4v", 0.5, 0.2493, 0.2491]], "relaxed_in": "r²SCAN", "starting_structure": "a calculated one from the Alexandria database"}, "values": {"filled_shells": {"Sc 3d": {"electrons_per_atom": 1.8, "centre_eV": -2.51, "lower_mark_eV": -4.7, "upper_mark_eV": -0.7}, "Ni 3d": {"electrons_per_atom": 8.9, "centre_eV": -2.04, "lower_mark_eV": -3.8, "upper_mark_eV": -0.5}}, "states_at_the_fermi_level_per_eV_per_atom": 0.77, "mean_states_per_eV_per_atom_in_ranges_from_the_fermi_level": {"−1.5 to 0 eV": 2.01, "−0.3 to 0 eV": 0.99, "0 to 0.3 eV": 0.68, "0 to 1.5 eV": 0.59}, "shares_at_the_fermi_level_percent": {"Ni 3d": 83, "Sc 3d": 3, "the rest": 14}, "states_at_the_fermi_level_per_eV_per_atom_of_its_element": {"Sc 3d": 0.27, "Ni 3d": 0.77}}, "ground_state": {"method": "r²SCAN", "program": "our DFT code", "energy_above_hull_meV_per_atom": 72, "magnetic_order": "ferromagnetic"}, "notes_on_the_results": {"notes": ["Within 1.5 eV of the Fermi level the density of states, per eV and atom and averaged over about 0.1 eV, is highest (2.66) at −1.15 eV. Within 1.5 eV of the Fermi level it is lowest (0.43) at +1.10 eV."]}, "run_times": {"this_property": ["Our DFT code, r²SCAN single point with density of states (12 atoms, 360 k-points, 1,904-point k-mesh for the density of states, spin-polarised): 2.2 min on 16 vCPUs (Intel Xeon)."]}}